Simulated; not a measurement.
{"formula": "K6SrBr8", "space_group": "Fm-3m", "property": "electric field gradients and quadrupole couplings", "method": {"name": "r²SCAN+rVV10", "program": "dft", "known_error": "In our tests on 74 crystals, 83 quadrupole couplings of various elements lay typically 10% from the measured ones, and within 25% four times in five, though small ones can be far off."}, "notes": ["The gradients are for atoms at rest. Vzz is the tensor's principal value of largest size. A coupling is the size of eQVzz/h, for the isotope's tabulated quadrupole moment Q (Stone, IAEA, INDC(NDS)-0833, 2021). A site's number counts its element's sites in the structure's order.", "The remaining notes are on the crystal's structure and ground state.", "The gap of a halide in r²SCAN+rVV10 is typically 25 to 35% too narrow, by our tests."], "structure": {"cell": {"a": 13.072}, "sites": [["K", "24d", 0, 0.25, 0.25], ["Sr", "4a", 0, 0, 0], ["Br", "8c", 0.25, 0.25, 0.25], ["Br", "24e", 0.2326, 0, 0]], "relaxed_in": "r²SCAN+rVV10", "starting_structure": "a calculated one from the Alexandria database"}, "values": {"sites": {"K": {"Vzz_1e21_V_per_m2": 0.4, "asymmetry": 0.65, "isotope": "39K", "quadrupole_coupling_size_MHz": 0.579, "highest_NQR_line_MHz": 0.31}, "Sr": {"Vzz_1e21_V_per_m2": 0.0}, "Br1": {"Vzz_1e21_V_per_m2": 0.0}, "Br2": {"Vzz_1e21_V_per_m2": 0.66, "asymmetry": 0.0, "Vzz_axis": "along ⟨100⟩ (towards a neighbouring Sr)", "isotope": "79Br", "quadrupole_coupling_size_MHz": 4.94, "highest_NQR_line_MHz": 2.47}}}, "ground_state": {"method": "r²SCAN+rVV10", "program": "dft", "energy_above_hull_meV_per_atom": 17, "magnetic_order": "none"}, "notes_on_the_results": {"notes": ["By Löwdin's projections, Br2's p orbital along the axis of Vzz holds 1.88 electrons, and the two across it 1.90 each on average. These counts move charge from anions to cations, so they compare only between sites with like neighbours, and to about 0.03 electron. In our tests an imbalance of under 0.2 electron followed the gradient poorly."]}, "run_times": {"this_property": ["r²SCAN+rVV10 single point with electric field gradients (15 atoms, 4×4×4 k-mesh): 37 s on 4 vCPUs (Intel Xeon).", "r²SCAN+rVV10 single point (15 atoms, 4×4×4 k-mesh): 27 s on 4 vCPUs (Intel Xeon).", "Together these used 4.3 vCPU-minutes."]}}